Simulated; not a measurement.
{"formula": "Sc6Rh5Ag", "space_group": "Immm", "property": "plasma frequency and Fermi velocity", "method": {"name": "r²SCAN", "program": "The DFT code and BoltzTraP2 26.3.1", "known_error": "In our tests on 28 metals, its plasma frequencies missed the measured ones by 13% in the median and were mostly too high, most of all in the magnets Fe and FeSn, at 1.7 and 2.6 times the measured."}, "notes": ["BoltzTraP2 interpolated the bands from 454 irreducible k-points. The sums over the Fermi surface are at 300 K, without spin–orbit coupling. The plasma frequency is Drude's, unscreened. All electrons are taken to have one mean free path λ, which isn't calculated. Correlations that make electrons heavier are left out."], "values": {"plasma_frequency_eV": 4.23, "rms_fermi_velocity_1e5_m_per_s": 4.83, "resistivity_times_mean_free_path_1e-16_ohm_m2": 14.2, "lowest_plasma_frequency_eV": 3.3, "highest_plasma_frequency_eV": 4.66, "resistivity_times_mean_free_path_along_best_axis_1e-16_ohm_m2": 12.4, "resistivity_times_mean_free_path_along_worst_axis_1e-16_ohm_m2": 19.9}, "structure": {"cell": {"a": 4.608, "b": 6.425, "c": 13.829}, "sites": [["Sc", "4g", 0, 0.2415, 0], ["Sc", "8l", 0, 0.2537, 0.3295], ["Rh", "2b", 0, 0.5, 0.5], ["Rh", "4i", 0, 0, 0.1658], ["Rh", "4j", 0.5, 0, 0.3338], ["Ag", "2c", 0.5, 0.5, 0]], "relaxed_in": "r²SCAN", "starting_structure": "a calculated one from the Alexandria database"}, "ground_state": {"method": "r²SCAN", "program": "dft", "energy_above_hull_meV_per_atom": 26, "magnetic_order": "none"}, "notes_on_the_results": {"notes": ["The plasma frequency is 4.66 eV along c, 4.59 along a and 3.30 along b, with a root mean square of 4.23. On their own k-mesh, these sums have 0.50 states per eV and atom at the Fermi level.", "The resistivity times λ is 12.4 × 10⁻¹⁶ Ω m² along c, 12.5 along a and 19.9 along b, with a harmonic mean of 14.2."]}, "run_times": {"this_property": ["r²SCAN single point with band energies, 5 runs (12 atoms, 240 k-points): from 12 s (bands at 77 k-points) to 24 s (bands at 320 k-points) on 16 vCPUs (AMD EPYC), summing to 81 s.", "BoltzTraP2, band interpolation and Boltzmann transport, 3 runs (12 atoms): from 4 s (8 bands, 77 irreducible k-points) to 5 s (9 bands, 454 irreducible k-points) on 4 vCPUs (Intel Xeon), summing to 14 s.", "Together these used 23 vCPU-minutes."]}}